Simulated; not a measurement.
{"series": "the O 1s line of O that is bonded to two Si at an interface, from that of the amorphous Al₂O₃ there, by the stack", "what_changes": "the stack, and the atom's own place and strain", "about": "These values are gathered from the members' own records, and the series may have further members that aren't given here. A pair of members is compared in the methods that have both. The methods disagree on it if two put it in opposite orders, each by more than any stated margin, and it's otherwise too close to tell if one is within that margin. Signs are counted likewise. A percentage is null where the mean size is within the margin. Agreement between methods doesn't show that they're right.", "quantities": [{"quantity": "its shift, in eV", "methods_and_checks": [{"for": ["O105 in a stack of Al₂O₃ on Si(001), 0.2 Å into the Si from interface 1"], "about": "XPS binding energies by ΔSCF in VASP 6.6.1, with plane waves to 420 eV and PAW potentials, in the screened hybrid HSE06, the meta-GGA r²SCAN and the GGA PBEsol, each self-consistent. A binding energy is the total energy with one core electron taken from one atom, less the ground state's, with the atoms held. The valence electrons relax about the hole. The hole is spherical and has no spin, and the other core electrons are frozen, so there are no multiplets, spin–orbit splittings, satellites or widths. The structures were relaxed beforehand in our DFT code's HSE06. The runs have the one k-point (¼, ¼, ¼). The electron leaves the cell, and the hole's periodic images are removed by this study's own solution of Komsa and Pasquarello's model, with the layers' calculated optical permittivities. That leaves a lone hole at its nearest interface, with the thick layer on each side going on for ever, and with any layer of under 8.5 Å between them as it is. No layer has free carriers. Each binding energy is calculated as a difference from the same line in a gas, and put on an absolute scale by the measured O 1s at 539.9 eV in H₂O (as given in Huang, J. Chem. Theory Comput., 20, 7990, 2024). A shift uses no measured value. The valence edge of Si is its bulk's, at the layer's middle in the clean stack, in each functional's own bands, and a crystal's includes spin–orbit coupling. Its distance from this cell's last filled level is our DFT code's, with r²SCAN's for PBEsol. A measurement from the Fermi level is higher by that level's height over the edge. Against measurements, this study's HSE06 values (r²SCAN's at metals) were off on average by 0.32 eV (28.4%) in 55 shifts of atoms at interfaces or defects (with the right sign in 50 of the 51 of 0.3 eV or more), 0.33 eV (12.1%) in 16 shifts between layers (with the right sign in 16 of the 16 of 0.3 eV or more) and 0.42 eV (42% of a typical shift of 1 eV) in 38 lines counted from another element's or from a metal's Fermi level. Our marks are 25% with nine right signs in ten for each of the first two groups, and 0.5 eV for the third. By those, the first misses. Without GeO₂'s values, whose miss led us to change Ge's PAW file, the first group was 0.29 eV (26.6%) off, and the first misses. 49 more measured values have no calculated one. A measured peak's assignment to a bonding is itself often inferred, and some were measured on another shell, as Ga's and Ge's 3d. Of the shifts in the first two groups, O's 12 were 0.50 eV (32.1%) off. As a test of the frozen core, HSE06's shifts between gas molecules were set against all-electron ΔSCF in PySCF: O 1s was, on average over 15 shifts, 0.02 eV (1%) off. Each value is one atom's, in one small model, and atoms of one bonding differ by a few tenths of an eV in a glass. The core is frozen but for the hole."}, {"for": ["O217 in a stack of amorphous Al₂O₃ on amorphous Si₃N₄, 0.6 Å into the amorphous Si₃N₄ from interface 1"], "about": "XPS binding energies by ΔSCF in VASP 6.6.1, with plane waves to 420 eV and PAW potentials, in the screened hybrid HSE06, the meta-GGA r²SCAN and the GGA PBEsol, each self-consistent. A binding energy is the total energy with one core electron taken from one atom, less the ground state's, with the atoms held. The valence electrons relax about the hole. The hole is spherical and has no spin, and the other core electrons are frozen, so there are no multiplets, spin–orbit splittings, satellites or widths. The structures were relaxed beforehand in our DFT code's HSE06. The runs have the one k-point (¼, ¼, ¼). The electron leaves the cell, and the hole's periodic images are removed by this study's own solution of Komsa and Pasquarello's model, with the layers' calculated optical permittivities. That leaves a lone hole at its nearest interface, with the thick layer on each side going on for ever, and with any layer of under 8.5 Å between them as it is. No layer has free carriers. Each binding energy is calculated as a difference from the same line in a gas, and put on an absolute scale by the measured O 1s at 539.9 eV in H₂O (as given in Huang, J. Chem. Theory Comput., 20, 7990, 2024). A shift uses no measured value. The valence edge of amorphous Si₃N₄ is its bulk's, at the layer's middle in the clean stack, in each functional's own bands, and a crystal's includes spin–orbit coupling. Its distance from this cell's last filled level is our DFT code's, with r²SCAN's for PBEsol. A measurement from the Fermi level is higher by that level's height over the edge. Against measurements, this study's HSE06 values (r²SCAN's at metals) were off on average by 0.32 eV (28.4%) in 55 shifts of atoms at interfaces or defects (with the right sign in 50 of the 51 of 0.3 eV or more), 0.33 eV (12.1%) in 16 shifts between layers (with the right sign in 16 of the 16 of 0.3 eV or more) and 0.42 eV (42% of a typical shift of 1 eV) in 38 lines counted from another element's or from a metal's Fermi level. Our marks are 25% with nine right signs in ten for each of the first two groups, and 0.5 eV for the third. By those, the first misses. Without GeO₂'s values, whose miss led us to change Ge's PAW file, the first group was 0.29 eV (26.6%) off, and the first misses. 49 more measured values have no calculated one. A measured peak's assignment to a bonding is itself often inferred, and some were measured on another shell, as Ga's and Ge's 3d. Of the shifts in the first two groups, O's 12 were 0.50 eV (32.1%) off. As a test of the frozen core, HSE06's shifts between gas molecules were set against all-electron ΔSCF in PySCF: O 1s was, on average over 15 shifts, 0.02 eV (1%) off. Each value is one atom's, in one small model, and atoms of one bonding differ by a few tenths of an eV in a glass. The core is frozen but for the hole."}, {"for": ["O229 in a stack of amorphous Al₂O₃ on amorphous SiO₂, 0.8 Å into the amorphous SiO₂ from interface 2", "O65 in a stack of amorphous Al₂O₃ on amorphous SiO₂, 1.3 Å into the amorphous SiO₂ from interface 1"], "about": "XPS binding energies by ΔSCF in VASP 6.6.1, with plane waves to 420 eV and PAW potentials, in the screened hybrid HSE06, the meta-GGA r²SCAN and the GGA PBEsol, each self-consistent. A binding energy is the total energy with one core electron taken from one atom, less the ground state's, with the atoms held. The valence electrons relax about the hole. The hole is spherical and has no spin, and the other core electrons are frozen, so there are no multiplets, spin–orbit splittings, satellites or widths. The structures were relaxed beforehand in our DFT code's HSE06. The runs have the one k-point (¼, ¼, ¼). The electron leaves the cell, and the hole's periodic images are removed by this study's own solution of Komsa and Pasquarello's model, with the layers' calculated optical permittivities. That leaves a lone hole at its nearest interface, with the thick layer on each side going on for ever, and with any layer of under 8.5 Å between them as it is. No layer has free carriers. Each binding energy is calculated as a difference from the same line in a gas, and put on an absolute scale by the measured O 1s at 539.9 eV in H₂O (as given in Huang, J. Chem. Theory Comput., 20, 7990, 2024). A shift uses no measured value. The valence edge of amorphous Al₂O₃ is its bulk's, at the layer's middle in the clean stack, in each functional's own bands, and a crystal's includes spin–orbit coupling. Its distance from this cell's last filled level is our DFT code's, with r²SCAN's for PBEsol. A measurement from the Fermi level is higher by that level's height over the edge. Against measurements, this study's HSE06 values (r²SCAN's at metals) were off on average by 0.32 eV (28.4%) in 55 shifts of atoms at interfaces or defects (with the right sign in 50 of the 51 of 0.3 eV or more), 0.33 eV (12.1%) in 16 shifts between layers (with the right sign in 16 of the 16 of 0.3 eV or more) and 0.42 eV (42% of a typical shift of 1 eV) in 38 lines counted from another element's or from a metal's Fermi level. Our marks are 25% with nine right signs in ten for each of the first two groups, and 0.5 eV for the third. By those, the first misses. Without GeO₂'s values, whose miss led us to change Ge's PAW file, the first group was 0.29 eV (26.6%) off, and the first misses. 49 more measured values have no calculated one. A measured peak's assignment to a bonding is itself often inferred, and some were measured on another shell, as Ga's and Ge's 3d. Of the shifts in the first two groups, O's 12 were 0.50 eV (32.1%) off. As a test of the frozen core, HSE06's shifts between gas molecules were set against all-electron ΔSCF in PySCF: O 1s was, on average over 15 shifts, 0.02 eV (1%) off. Each value is one atom's, in one small model, and atoms of one bonding differ by a few tenths of an eV in a glass. The core is frozen but for the hole."}], "members": [{"member": "O105 in a stack of Al₂O₃ on Si(001), 0.2 Å into the Si from interface 1", "note": "The disorder of so small a cell leaves a built-in field of about 0.7 V/nm in the film, in HSE06, which shifts its levels with depth.", "HSE06": -0.29, "r²SCAN": -0.29, "PBEsol": -0.31}, {"member": "O217 in a stack of amorphous Al₂O₃ on amorphous Si₃N₄, 0.6 Å into the amorphous Si₃N₄ from interface 1", "note": "Its offsets depend much on the model, and shouldn't be taken for a real stack's. It puts Al₂O₃'s conduction edge over 1 eV under Si₃N₄'s, where this study's stacks of each on Si imply about 0.3 eV.", "r²SCAN": 0.5}, {"member": "O229 in a stack of amorphous Al₂O₃ on amorphous SiO₂, 0.8 Å into the amorphous SiO₂ from interface 2", "HSE06": 1.67, "r²SCAN": 1.66, "PBEsol": 1.6}, {"member": "O65 in a stack of amorphous Al₂O₃ on amorphous SiO₂, 1.3 Å into the amorphous SiO₂ from interface 1", "HSE06": 0.61, "r²SCAN": 0.61, "PBEsol": 0.58}]}]}